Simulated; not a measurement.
{"formula": "LaMn3Ga4O12", "space_group": "Im-3", "property": "effective masses", "method": {"name": "r²SCAN+U without spin–orbit coupling or phonons, as the bare bands' conductivity masses, averaged over each edge's carriers at 300 K", "program": "The DFT code and BoltzTraP2 26.3.1"}, "notes": ["The distance to the next band is the least at one k-point, among the states within 0.1 eV of the edge.", "The moments are held in their order, which a real crystal may have lost at 300 K. Another order, even of nearly the same energy, can halve or double a heavy mass.", "These masses can depend strongly on the U, and with the same U two codes differed by a quarter in one of our tests. Real carriers in such a crystal may hop as small polarons, which are left out.", "The remaining notes are on the crystal's structure and ground state.", "In our tests on oxides, the gap in r²SCAN with a U missed measured ones by 0.5 eV on average, and was about as often too wide as too narrow.", "r²SCAN+U can choose the wrong magnetic order, or give one to a crystal that really has none."], "caution": "Some of these results are doubtful; see the notes after them.", "structure": {"cell": {"a": 7.416}, "sites": [["La", "2a", 0, 0, 0], ["Mn", "6b", 0, 0.5, 0.5], ["Ga", "8c", 0.25, 0.25, 0.25], ["O", "24g", 0, 0.1767, 0.3096]], "relaxed_in": "r²SCAN+U (U = 1.7 eV on Mn)", "starting_structure": "a calculated one from the Alexandria database"}, "values": {"electron_mass_mₑ": 8.8, "electron_density_of_states_mass_mₑ": 12, "effective_density_of_conduction_states_at_300_K_per_cm3": 1e+21, "distance_to_the_next_conduction_band_of_its_spin_eV": 0.0, "hole_mass_mₑ": 4.0, "hole_density_of_states_mass_mₑ": 12, "effective_density_of_valence_states_at_300_K_per_cm3": 1.1e+21, "distance_to_the_next_valence_band_of_its_spin_eV": 0.0}, "ground_state": {"method": "r²SCAN+U", "program": "dft", "energy_above_hull_meV_per_atom": 16, "magnetic_order": "antiferromagnetic"}, "notes_on_the_results": {"notes": ["The magnetic cell is twice as large as the crystal's primitive cell. That folds the bands, so the next band can be the same one, brought from another wavevector."], "on_the_method": {"known_error": "We have no test on magnets or on bands as narrow as its electrons' and holes', whose masses depend strongly on the functional and the U, and whose real carriers often hop as small polarons."}}, "run_times": {"this_property": ["r²SCAN+U single point with band energies, 8 runs (40 atoms, 108 k-points, spin-polarised): from 12 s (bands at 1 k-point) to 93 s (bands at 160 k-points) on 16 vCPUs (AMD EPYC), summing to 8.8 min.", "BoltzTraP2, band interpolation and Boltzmann transport (40 atoms, 30 bands, 251 irreducible k-points): 8 s on 4 vCPUs (AMD EPYC).", "Together these used 2.4 vCPU-hours."]}}